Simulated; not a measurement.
{"formula": "Y2Pt4AgGa3", "space_group": "P-4m2", "property": "relaxed structure and formation energy", "method": {"name": "r²SCAN", "program": "our DFT code", "known_error": "On alloys and other crystals with few anions or none in our tests, it missed measured formation enthalpies by 0.05 eV per atom and volumes by 1.5% on average. Its competing phases and elements may have used any of our builds. Put on one zero, their energies agreed within 0.13 meV per atom in nine of ten, but about one magnetic run in fifty ended in another state."}, "notes": ["A learned potential took the relaxation's first steps, and DFT finished it. No distortion of lower symmetry was looked for, except any that an order of spins or orbitals brings, so the crystal may be unstable against one.", "The values with spin–orbit coupling rest on a further run, with no atom moved. All the others leave it out. In our tests on six compounds, our DFT code and VASP differed by 0.01 eV per atom on average in the coupling's effect on the formation energy.", "The hull is built from a list of measured and predicted phases of these elements, in the same method. Most of those were relaxed by a learned potential and then loosely by DFT, which in a few left the potential's cell as it was.", "In our tests the cohesive energies of 22 transition metals missed by 0.4 eV per atom on average, and a compound carries its elements' errors in proportion.", "The states at the Fermi level are averaged over about 0.1 eV.", "A label such as Pt1 counts that element's sites, in the structure's order.", "The formation energy is relative to hcp Y (ferromagnetic in r²SCAN, unlike the real metal; the moments lower that metal by about 40 meV per Y atom), fcc Pt, fcc Ag and α-Ga.", "Our list of phases has no other structure of this formula, so none was compared."], "values": {"formation_energy_eV_per_atom": -0.925, "energy_above_hull_meV_per_atom": 73, "cohesive_energy_eV_per_atom": 5.16, "band_gap_eV": 0.0, "states_at_fermi_level_per_eV_per_atom": 0.42, "unenhanced_sommerfeld_coefficient_mJ_per_K2_per_mol_of_atoms": 1.0, "density_g_per_cm3": 11.39, "volume_Å3_per_atom": 18.59, "magnetic_order": "none", "formation_energy_with_spin_orbit_eV_per_atom": -0.904, "band_gap_with_spin_orbit_eV": 0.0, "states_at_fermi_level_with_spin_orbit_per_eV_per_atom": 0.44, "dimensions_of_bonding": 3, "is_polar": false, "nearest_neighbours_Å": {"Pt–Ga": 2.43, "Pt–Ag": 2.72, "Y–Pt": 3.03}, "neighbours": {"Y": "8 Pt (4 at 3.03 and 4 at 3.51 Å), 6 Ga (4 at 3.17 and 2 at 3.50 Å) and 2 Ag at 3.50 Å", "Pt1 and Pt2": "4 Ga at 2.50 Å, 4 Pt at 2.84 Å and 4 Y at 3.51 Å", "Pt3": "3 Ga (1 at 2.43 and 2 at 2.72 Å), 2 Ag at 2.72 Å and 4 Y at 3.03 Å", "Ag": "4 Pt at 2.72 Å, 4 Ga at 2.84 Å and 4 Y at 3.50 Å", "Ga1": "4 Pt at 2.72 Å, 4 Ag at 2.84 Å and 4 Y at 3.50 Å", "Ga2": "5 Pt (1 at 2.43 and 4 at 2.50 Å) and 4 Y at 3.17 Å"}, "lowest_mixture_of_other_formulas": [{"formula": "Y4Pt7Ga6", "space_group": "Im-3m", "share_of_atoms": 0.623, "formation_energy_eV_per_atom": -1.127, "structure_is_from": "our own calculations"}, {"formula": "YPt3Ga2", "space_group": "P6_3/mmc", "share_of_atoms": 0.2, "formation_energy_eV_per_atom": -1.028, "structure_is_from": "Alexandria"}, {"formula": "Ag", "share_of_atoms": 0.1}, {"formula": "Y6Pt13Ga4", "space_group": "Im-3m", "share_of_atoms": 0.077, "formation_energy_eV_per_atom": -1.173}], "energy_above_that_mixture_meV_per_atom": 73}, "structure": {"cell": {"a": 4.022, "c": 11.495}, "sites": [["Y", "2g", 0, 0.5, 0.2505], ["Pt", "1a", 0, 0, 0], ["Pt", "1b", 0.5, 0.5, 0], ["Pt", "2g", 0, 0.5, 0.6589], ["Ag", "1c", 0.5, 0.5, 0.5], ["Ga", "1d", 0, 0, 0.5], ["Ga", "2g", 0, 0.5, 0.8706]], "relaxed_in": "r²SCAN", "before_relaxation": {"source": "a calculated one from the Alexandria database", "space_group": "P-4m2", "cell": {"a": 4.018, "c": 11.803}, "sites": [["Y", "2g", 0, 0.5, 0.2514], ["Pt", "1a", 0, 0, 0], ["Pt", "1b", 0.5, 0.5, 0], ["Pt", "2g", 0, 0.5, 0.6619], ["Ag", "1c", 0.5, 0.5, 0.5], ["Ga", "1d", 0, 0, 0.5], ["Ga", "2g", 0, 0.5, 0.8702]]}}, "notes_on_the_results": {"notes": ["No lower state came from starting with parallel or opposed spins."]}, "run_times": {"relaxation_and_ground_state": ["The learned potential PET-MAD, first guess at the structure, which DFT may not use (10 atoms): 13 s on 4 vCPUs (Intel Xeon).", "Our DFT code, r²SCAN single point, 9 runs (10 atoms): from 9 s (216 k-points, light settings) to 43 s (243 k-points, spin-polarised, light settings) on 4 vCPUs, summing to 4.1 min.", "Our DFT code, r²SCAN single point, 4 runs (20 atoms, spin-polarised, light settings): from 19 s (98 k-points) to 28 s (108 k-points) on 16 vCPUs (AMD EPYC), summing to 92 s.", "Our DFT code, r²SCAN relaxation (10 atoms, 196 k-points, 5 steps): 32 s on 4 vCPUs (Intel Xeon).", "Our DFT code, r²SCAN relaxation (10 atoms, 432 k-points, 5 steps): 10 s on 16 vCPUs (AMD EPYC).", "Our DFT code, r²SCAN single point with band energies (10 atoms, 256 k-points, bands at 115 k-points): 14 s on 16 vCPUs (AMD EPYC).", "Our DFT code, r²SCAN single point with density of states (10 atoms, 147 k-points, 1,176-point k-mesh for the density of states): 24 s on 4 vCPUs (AMD EPYC).", "Our DFT code, r²SCAN+SOC single point with density of states (10 atoms, 147 k-points, 1,176-point k-mesh for the density of states): 32 s on 16 vCPUs (AMD EPYC).", "Together these used 60 vCPU-minutes."]}}